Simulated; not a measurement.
{"material": "amorphous Al₆₀Sc₂₁Si₁₄Hf₅ oxynitride with 31% N", "family": "amorphous high-κ oxides", "design": {"base": "Al", "second": "Hf", "second_percent": 5, "third": "Sc", "third_percent": 21, "fourth": "Si", "fourth_percent": 14, "nitrogen": 31}, "nominal_atomic_percent": {"Al": 25.2, "Hf": 2.1, "N": 17.98, "O": 40.02, "Sc": 8.82, "Si": 5.88}, "method": "One cell of this glass, which learned potentials quenched from the melt and DFT then relaxed. One cell's values scatter about the glass's. Springs kept the hot anions from pairing. So fast a quench leaves more disorder than a real glass has, and the composition may really crystallise or unmix. VASP then calculated the cells in r²SCAN+rVV10 at one k-point, without spin. A cell counts as relaxed if no force is over 0.15 eV/Å. A learned potential proposes how the ions follow a strain or a field, and directions in which it slides are pinned. That can leave one cell's modulus a fifth too high. The moduli are Voigt's averages, an upper bound. Neighbours are counted within 1.32 times the cation's usual distance to its three nearest anions, and their means are over the cations. The mean bond length averages each kind of bond's median. The formation energy is from the elements' crystals and molecules, whose runs had their own cutoff and k-meshes, with no correction. The electrons' responses are plain r²SCAN's. The spectrum is of independent electrons on a finer mesh, with the empty bands raised by HSE06's shift. Tauc's line is fitted where α is 30,000 to 200,000 per cm, and no gap is given where it ends well below the cells' lowest transitions. The index is at 633 nm, from ε∞ in a finite field, with that spectrum's dispersion.", "check_against_measurements": {"summary": "Against measurements on dense films and bulk glasses of oxides and oxynitrides, this method's mean error, and its root-mean-square error in a change, were: density 1% low and 5% (45 cases); Young's modulus 18% low and 21% (29 cases); index 1% high and 3% (34 cases); dielectric constant κ 3% low and 37% (76 cases); Tauc gap 13% low and 23% (31 cases, and 1 with no value). Over amorphous materials of all sorts, they were 1% high and 2% for 50 bond lengths, and 1% high and 13% for 53 coordination numbers. No formation energy or thermal conductivity was compared.", "properties": {"density": {"bar": "met", "least_change_taken_as_resolved": "12%"}, "Young's modulus": {"bar": "missed, with an error in a change of 21% (23% among films), against a bar of 11% and 64% for predicting no change", "least_change_taken_as_resolved": "26%"}, "refractive index": {"bar": "missed, with an error in a change of 4.1% among films, against a bar of 3.5% and 19% for predicting no change", "least_change_taken_as_resolved": "7%"}, "dielectric constant κ": {"bar": "missed, with an error in a change of 37% (45% among films), against a bar of 15% and 90% for predicting no change", "least_change_taken_as_resolved": "57%"}, "Tauc gap": {"bar": "missed, with an error in a change of 23%, against a bar of 9% and 39% for predicting no change", "least_change_taken_as_resolved": "26%"}, "mean bond length": {"bar": "missed, with an error in a change of 2.7% among films, against a bar of 2% and 22% for predicting no change", "least_change_taken_as_resolved": "4%"}, "mean coordination number": {"bar": "missed, with an error in a change of 13% (15% among films), against a bar of 10% and 69% for predicting no change", "least_change_taken_as_resolved": "17%"}}}, "atoms_in_the_cell": {"Al": 25, "Hf": 2, "N": 18, "O": 40, "Sc": 9, "Si": 6}, "density_g_per_cm3": 3.614, "youngs_modulus_gpa": 171.258, "mean_coordination": 4.69, "mean_bond_length_angstrom": 1.915, "formation_energy_ev_per_atom": -2.704, "static_dielectric_constant": 12.26, "refractive_index": 1.933, "tauc_gap_ev": 4.194, "bulk_modulus_gpa": 135.567, "shear_modulus_gpa": 66.407, "electronic_dielectric_constant": 3.628, "hse06_gap_between_levels_at_gamma_ev": 4.392, "failures": [], "structure_from_the_learned_potential": {"cubic_cell_side_angstrom": 10.469, "positions_angstrom": {"Al": [[4.591, 6.726, 5.74], [2.187, 1.517, 7.8], [6.184, 1.245, 2.894], [2.077, 5.391, 4.371], [4.082, 9.555, 7.204], [3.261, 10.035, 2.313], [3.327, 7.41, 2.411], [7.478, 5.415, 6.451], [10.239, 9.165, 5.956], [0.581, 9.911, 2.848], [8.532, 0.519, 0.799], [1.356, 7.814, 0.671], [6.222, 8.823, 1.7], [10.189, 7.353, 4.21], [3.054, 4.531, 7.294], [6.352, 2.528, 0.247], [4.215, 0.092, 9.935], [0.203, 1.67, 5.046], [6.287, 0.052, 6.43], [3.54, 6.764, 9.747], [9.062, 5.776, 8.875], [9.513, 4.566, 4.018], [7.804, 2.266, 5.788], [1.528, 9.815, 9.161], [3.906, 3.024, 9.733]], "Hf": [[8.856, 6.748, 1.541], [3.277, 1.158, 4.703]], "N": [[1.763, 1.65, 6.004], [3.485, 7.976, 6.55], [3.332, 6.817, 4.213], [8.528, 5.167, 0.111], [8.272, 5.412, 3.014], [8.161, 2.207, 0.011], [1.884, 8.651, 2.212], [3.112, 10.439, 8.42], [10.195, 10.438, 4.54], [7.245, 10.413, 2.009], [3.017, 3.05, 8.218], [6.817, 7.632, 3.25], [3.063, 6.23, 0.987], [0.18, 9.221, 7.78], [8.846, 8.065, 5.264], [6.396, 6.73, 5.834], [9.654, 3.579, 8.712], [1.023, 7.879, 5.417]], "O": [[4.593, 0.423, 6.09], [5.235, 7.004, 9.345], [7.355, 1.22, 7.133], [4.515, 0.712, 3.003], [9.046, 4.938, 5.732], [9.494, 2.243, 6.365], [9.713, 8.334, 2.737], [5.042, 1.63, 9.914], [0.831, 1.1, 9.158], [6.747, 9.484, 5.101], [0.03, 5.981, 7.898], [6.759, 3.758, 5.925], [4.506, 2.772, 4.711], [5.52, 9.524, 10.469], [4.505, 8.673, 2.149], [8.536, 10.146, 9.547], [5.583, 4.931, 3.869], [0.12, 3.383, 0.861], [5.798, 9.393, 7.685], [4.447, 4.957, 6.225], [0.417, 5.75, 3.704], [2.287, 8.069, 9.536], [7.285, 7.696, 0.644], [0.29, 6.423, 0.886], [7.288, 1.471, 4.321], [5.858, 5.667, 1.631], [0.201, 8.976, 10.322], [2.91, 3.229, 0.737], [10.288, 3.048, 4.033], [2.883, 5.861, 8.394], [1.81, 4.919, 6.065], [10.137, 0.466, 1.588], [5.359, 4.003, 10.169], [1.897, 0.865, 2.903], [2.994, 9.604, 4.403], [2.652, 4.344, 3.09], [2.854, 0.201, 0.597], [8.672, 7.626, 8.964], [5.936, 2.73, 1.947], [7.465, 5.461, 8.169]], "Sc": [[1.343, 1.636, 1.005], [4.423, 4.214, 1.983], [1.519, 7.214, 7.508], [8.342, 9.935, 3.776], [6.62, 8.496, 9.238], [0.03, 4.121, 6.944], [6.485, 5.643, 10.116], [1.553, 4.822, 1.415], [9.174, 1.605, 8.418]], "Si": [[5.317, 4.012, 5.189], [6.657, 5.939, 3.037], [9.594, 8.943, 9.081], [2.634, 8.185, 5.057], [7.193, 7.889, 4.936], [9.236, 3.6, 10.383]]}}, "structure_relaxed_by_dft": {"cubic_cell_side_angstrom": 10.469, "positions_angstrom": {"Al": [[4.588, 6.726, 5.741], [2.193, 1.518, 7.796], [6.181, 1.254, 2.9], [2.08, 5.385, 4.369], [4.08, 9.56, 7.202], [3.257, 10.029, 2.317], [3.329, 7.412, 2.41], [7.478, 5.412, 6.459], [10.236, 9.173, 5.96], [0.57, 9.9, 2.837], [8.526, 0.518, 0.799], [1.379, 7.788, 0.673], [6.218, 8.825, 1.696], [10.188, 7.363, 4.212], [3.052, 4.534, 7.293], [6.354, 2.525, 0.245], [4.216, 0.089, 9.931], [0.204, 1.672, 5.04], [6.271, 0.062, 6.427], [3.542, 6.769, 9.736], [9.071, 5.752, 8.879], [9.516, 4.579, 4.016], [7.803, 2.268, 5.797], [1.535, 9.816, 9.183], [3.908, 3.031, 9.738]], "Hf": [[8.862, 6.758, 1.532], [3.27, 1.162, 4.687]], "N": [[1.76, 1.638, 6.004], [3.485, 7.98, 6.541], [3.332, 6.812, 4.21], [8.529, 5.158, 0.124], [8.277, 5.419, 3.008], [8.162, 2.199, 0.007], [1.883, 8.647, 2.218], [3.108, 10.442, 8.42], [10.193, 10.436, 4.535], [7.238, 10.421, 2.01], [3.011, 3.054, 8.224], [6.817, 7.643, 3.256], [3.044, 6.253, 0.978], [0.175, 9.222, 7.789], [8.846, 8.077, 5.263], [6.395, 6.728, 5.834], [9.641, 3.573, 8.709], [1.024, 7.899, 5.417]], "O": [[4.578, 0.434, 6.085], [5.237, 7.006, 9.35], [7.363, 1.21, 7.137], [4.512, 0.717, 2.985], [9.038, 4.933, 5.729], [9.496, 2.239, 6.364], [9.715, 8.338, 2.734], [5.034, 1.632, 9.926], [0.835, 1.101, 9.172], [6.736, 9.488, 5.108], [0.035, 5.973, 7.893], [6.752, 3.753, 5.937], [4.508, 2.774, 4.692], [5.522, 9.523, 10.467], [4.507, 8.671, 2.147], [8.535, 10.129, 9.558], [5.591, 4.929, 3.865], [0.126, 3.371, 0.847], [5.793, 9.401, 7.69], [4.441, 4.954, 6.222], [0.419, 5.764, 3.719], [2.289, 8.073, 9.526], [7.28, 7.702, 0.645], [0.292, 6.414, 0.877], [7.275, 1.471, 4.335], [5.852, 5.674, 1.635], [0.215, 8.962, 10.332], [2.912, 3.229, 0.742], [10.295, 3.06, 4.038], [2.882, 5.872, 8.384], [1.809, 4.915, 6.06], [10.135, 0.46, 1.577], [5.36, 4.008, 10.179], [1.89, 0.866, 2.896], [3.007, 9.607, 4.387], [2.653, 4.347, 3.081], [2.848, 0.188, 0.589], [8.686, 7.604, 8.994], [5.946, 2.735, 1.948], [7.465, 5.459, 8.176]], "Sc": [[1.338, 1.624, 0.986], [4.436, 4.205, 1.993], [1.515, 7.224, 7.514], [8.335, 9.928, 3.776], [6.63, 8.501, 9.238], [0.031, 4.115, 6.936], [6.487, 5.645, 10.116], [1.559, 4.81, 1.397], [9.172, 1.593, 8.421]], "Si": [[5.316, 4.013, 5.188], [6.662, 5.949, 3.039], [9.603, 8.929, 9.097], [2.637, 8.189, 5.047], [7.192, 7.892, 4.946], [9.229, 3.594, 10.385]]}}, "run_times": ["melt and quench on the learned potential PET-MAD-S 1.6 (with VASP's single points, to correct its pressure), 6 runs (100 atoms): 3,905 to 5,639 s each on 4 vCPUs (AMD EPYC, Intel Xeon).", "r²SCAN+rVV10 relaxation in VASP, 6 runs (100 atoms): 325 to 526 s each on 16 vCPUs (AMD EPYC, Intel Xeon).", "r²SCAN response to a field in VASP, 4 runs (100 atoms): 715 to 1,695 s each on 16 vCPUs (AMD EPYC, Intel Xeon).", "r²SCAN+rVV10 force constants in VASP, 4 runs (100 atoms): 585 to 896 s each on 16 vCPUs (AMD EPYC, Intel Xeon).", "r²SCAN+rVV10 elastic constants in VASP, 6 runs (100 atoms): 843 to 1,989 s each on 16 vCPUs (AMD EPYC, Intel Xeon).", "HSE06 levels in VASP, 4 runs (100 atoms): 81 to 228 s each on 16 vCPUs (AMD EPYC, Intel Xeon).", "r²SCAN optical spectrum in VASP, 4 runs (100 atoms): 419 to 637 s each on 16 vCPUs (AMD EPYC, Intel Xeon)."]}